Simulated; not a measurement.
{"formula": "Li3Tl3HgBr8", "space_group": "R-3m", "property": "effective masses", "method": {"name": "r²SCAN+rVV10 without spin–orbit coupling or phonons, as the bare bands' conductivity masses, averaged over each edge's carriers at 300 K", "program": "The DFT code and BoltzTraP2 26.3.1", "known_error": "In our tests against HSE06 with spin–orbit coupling, r²SCAN's mean masses were 8% off for the electrons of 12 semiconductors and 13% off for the holes of nine, which were mostly too light."}, "notes": ["A carrier's mass is the harmonic mean over directions.", "The distance to the next band is the least at one k-point, among the states within 0.1 eV of the edge.", "Spin–orbit coupling on its heavy atoms can change the masses markedly.", "Coordinates of k are in the reciprocal axes of the conventional cell.", "The remaining notes are on the crystal's structure and ground state.", "Without spin–orbit coupling, the gap in r²SCAN+rVV10 of a halide of Tl or Pb is typically about 10% too narrow."], "values": {"electron_mass_mₑ": 0.63, "electron_masses_by_direction_mₑ": {"in the ab plane": 0.5, "along c": 1.4}, "electron_density_of_states_mass_mₑ": 0.67, "effective_density_of_conduction_states_at_300_K_per_cm3": 1.4e+19, "conduction_bottom_at": "Γ", "distance_to_the_next_conduction_band_eV": 0.44, "hole_mass_mₑ": 0.77, "hole_masses_by_direction_mₑ": {"in the ab plane": 2.2, "along c": 0.33}, "hole_density_of_states_mass_mₑ": 1.2, "effective_density_of_valence_states_at_300_K_per_cm3": 3.4e+19, "valence_top_at": "zone-boundary point k = (0, 0, 1.5)", "distance_to_the_next_valence_band_eV": 0.47}, "structure": {"cell": {"a": 8.062, "c": 22.819}, "sites": [["Li", "9d", 0.5, 0, 0.5], ["Tl", "9e", 0.5, 0, 0], ["Hg", "3b", 0, 0, 0.5], ["Br", "6c", 0, 0, 0.2321], ["Br", "18h", 0.1624, 0.8376, 0.0996]], "relaxed_in": "r²SCAN+rVV10", "starting_structure": "a calculated one from the Alexandria database"}, "ground_state": {"method": "r²SCAN+rVV10", "program": "dft", "energy_above_hull_meV_per_atom": 54, "magnetic_order": "none"}, "run_times": {"this_property": ["r²SCAN+rVV10 single point with band energies (15 atoms, 25 k-points, bands at 19 k-points): 22 s on 4 vCPUs (Intel Xeon).", "r²SCAN+rVV10 single point with band energies, 5 runs (15 atoms, 25 k-points): from 14 s (bands at 80 k-points) to 34 s (bands at 320 k-points) on 16 vCPUs, summing to 1.7 min.", "BoltzTraP2, band interpolation and Boltzmann transport (15 atoms, 5 bands, 354 irreducible k-points): 12 s on 4 vCPUs (AMD EPYC).", "Together these used 29 vCPU-minutes."]}}